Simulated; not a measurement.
{"formula": "SnS2", "space_group": "P-3m1", "property": "large polarons", "method": {"name": "r²SCAN+rVV10, by Fröhlich's model and Feynman's solution of it, from the band masses, the Born charges and the vibrations at Γ, with the response to a field in r²SCAN", "program": "dft", "known_error": "In our tests on six simple semiconductors and halides, the electrons' coupling lay within 20% of the value that follows from measurements in five (listed by Devreese, arXiv:cond-mat/0004497) and was half of it in CuCl (whose measured phonon we took from memory), and holes, edges of d or f bands and compounds of Pb, Bi or Po weren't tested."}, "notes": ["Spin–orbit coupling is left out. Where an edge is made of the levels of Sn, other than s levels, it can change that carrier's mass severalfold, and the other values change with the mass.", "Masses are in electron masses, at the polar phonons' energy from each band edge, and α is the Fröhlich coupling. The model leaves out short-range forces, which can trap a carrier whatever its α.", "Here k is in the reciprocal vectors of the cell that is given.", "The remaining notes are on the crystal's structure and ground state.", "The gap in r²SCAN+rVV10 is typically 20 to 30% too narrow, by our tests."], "values": {"electron_frohlich_coupling": 0.886, "electron_polaron_binding_meV": 33, "electron_polaron_mass_m_e": 0.54, "hole_frohlich_coupling": 1.72, "hole_polaron_binding_meV": 66, "hole_polaron_mass_m_e": 1.6, "mean_longitudinal_polar_phonon_meV": 37}, "structure": {"cell": {"a": 3.661, "c": 5.965}, "sites": [["Sn", "1a", 0, 0, 0], ["S", "2d", "1/3", "2/3", 0.2455]], "relaxed_in": "r²SCAN+rVV10", "starting_structure": "a calculated one from the Materials Project"}, "ground_state": {"method": "r²SCAN+rVV10", "program": "dft", "energy_above_hull_meV_per_atom": 0, "magnetic_order": "none"}, "notes_on_the_results": {"notes": ["ε∞ is 6.72 and ε₀ is 13.1, and 1/ε∞ − 1/ε₀, as a mean over directions, is 0.0675. The longitudinal polar modes that screen most lie between 32 and 44 meV.", "Electrons, at a point near k = (0, 0.47, 0.31): the conductivity mass is 0.45, and α uses ⟨√m⟩² = 0.48. Summed over the polar modes, α is 0.89, and with a mean phonon of 37 meV the length √(ħ/2mω) is 14.7 Å. The polaron is bound by 33.0 meV, and its mass is 0.54. With the band's anisotropy, the coupling adds to the polaron's mass, to first order, as α = 1.03 would in a round band. By direction and band, the masses run from about 0.24 to 0.78 or more, so one mass stands for them only roughly.", "Holes, at a point near k = (0.09, 0.09, 0): the conductivity mass is 1.1, and α uses ⟨√m⟩² = 1.7. Summed over the polar modes, α is 1.72, and with a mean phonon of 37 meV the length √(ħ/2mω) is 7.9 Å. The polaron is bound by 65.5 meV, and its mass is 1.6. With the band's anisotropy, the coupling adds to the polaron's mass, to first order, as α = 2.25 would in a round band. By direction and band, the masses run from about 0.56 to 4.5 or more, so one mass stands for them only roughly. At 0.31 Å⁻¹ from this edge the band is still within 0.01 eV of it, where even the heaviest fitted mass would put it 0.08 eV away. So the band is flatter along that way than the model takes it to be, or has another valley there, and these carriers' values are rough.", "Each band within 0.12 eV of an edge is calculated out to 0.4 Å⁻¹ from it, and interpolated smoothly between the calculated directions. The conductivity mass is from the carriers' mean squared speed in those bands, by Boltzmann's weights. Their kT is set to two fifths of the phonons' energy, so that a parabolic band's current would be carried at that energy.", "For the coupling and the range of masses, a band is taken as a parabola in each direction, which understates α and the polaron's mass where it flattens further out. Where it doesn't reach the phonons' energy, the parabola is fitted where it comes nearest to that, and is rough. In the coupling, a split-off band counts by its Boltzmann factor at 300 K, or is left out if it's over 0.04 eV away and flat in some direction. A polaron's mass is the conductivity mass times the factor that Feynman's whole solution gives for the ellipsoid that best fits its band."]}, "run_times": {"this_property": ["r²SCAN+rVV10 finite-difference Γ-point phonons with their ground state (3 atoms, 243 k-points): 32 s on 4 vCPUs (AMD EPYC).", "r²SCAN DFPT permittivity and Born charges with their ground state (3 atoms, 243 k-points, 400-point k-mesh for the field's response in a reduced basis): 43 s on 4 vCPUs (AMD EPYC).", "r²SCAN+rVV10 single point with band energies, 6 runs (3 atoms, 196 k-points): from 3 s (bands at 1 k-point) to 6 s (bands at 21 k-points) on 4 vCPUs (Intel Xeon), summing to 27 s.", "Together these used 6.8 vCPU-minutes."]}}